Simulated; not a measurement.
{"formula": "Ca2SiO3(OH)2", "space_group": "Pbca", "property": "surface energy and band edges", "of": {"face": "(0 0 1)", "termination": "Ca, with O at 0.36 Å beneath it as cut"}, "method": {"name": "r²SCAN on a slab, with HSE06 for the band edges that are marked so", "program": "dft", "known_error": "In our tests on ten faces, ionisation energies were on average 0.4 eV off in HSE06 and 0.8 in r²SCAN, and up to 1.1 and 1.7 too low (MgO), and seven faces' affinities 0.3 and 0.4 eV off on average, and up to 0.9 and 1.2; the surface energy is untested."}, "notes": ["The band edges are the crystal's own, and leave out the face's states in the gap.", "The cut breaks 20.5 Ca–O (2.26 to 2.92 Å) bonds per nm², besides 4.1 H···O (2.17 Å) hydrogen bonds, for the two new faces together.", "The slab is bare and stoichiometric. A learned potential (PET-OMat) chose its cut and starting positions, from which r²SCAN relaxed it, with its middle held. A reconstruction may have been missed.", "The remaining notes are on the crystal's structure and ground state.", "The gap in r²SCAN is typically 20 to 30% too narrow, by our tests."], "caution": "Some of these results are doubtful; see the notes after them.", "structure": {"cell": {"a": 9.169, "b": 10.652, "c": 9.439}, "sites": [["Ca", "8c", 0.0054, 0.1117, 0.1546], ["Ca", "8c", 0.1695, 0.0688, 0.5164], ["H", "8c", 0.0587, 0.6204, 0.7614], ["H", "8c", 0.1002, 0.6766, 0.0688], ["Si", "8c", 0.2133, 0.1594, 0.8317], ["O", "8c", 0.0476, 0.6046, 0.1051], ["O", "8c", 0.0992, 0.1909, 0.7054], ["O", "8c", 0.1382, 0.0645, 0.9453], ["O", "8c", 0.1529, 0.5726, 0.7521], ["O", "8c", 0.2066, 0.7207, 0.4]], "relaxed_in": "r²SCAN", "starting_structure": "a measured one from the Crystallography Open Database", "slab": {"atoms": 240, "thickness_A": 28.3, "surface_cell": {"a": 9.17, "b": 10.65, "gamma": 90.0}}}, "values": {"surface_energy_J_per_m2": 1.08, "ionisation_energy_eV": 6.08, "electron_affinity_eV": 0.66, "ionisation_energy_hse06_eV": 6.85, "electron_affinity_hse06_eV": 0.35, "gap_at_face_eV": 4.29, "filled_surface_states_above_valence_top_eV": 0.46, "empty_surface_states_below_conduction_bottom_eV": 0.66, "tensile_surface_stress_averaged_over_directions_N_per_m": 1.6, "outer_atoms_move_out_from_slab_middle_A": {"Ca": -0.56}}, "ground_state": {"method": "r²SCAN", "program": "dft", "energy_above_hull_meV_per_atom": 0, "magnetic_order": "none"}, "notes_on_the_results": {"notes": ["Relaxing moves H atoms by up to 1.8 Å, so the values are of a face that has rearranged, and may no longer end as it was cut.", "The lowest of the face's empty states lies only 1.32 eV under the vacuum level, and so may reach well outside the face.", "Another cut of this face gives 1.07 J/m²."]}, "run_times": {"this_property": ["The learned potential PET-OMat, first guess at the structure, which DFT may not use (80 atoms): 17 s on 4 vCPUs (AMD EPYC).", "The learned potential PET-OMat, screening and relaxations of candidate slabs, 5 runs: from 8 s (at most 128 atoms) to 14 min (at most 200 atoms, 6 faces) on 16 vCPUs, summing to 27 min.", "r²SCAN relaxation in a fixed cell, 8 runs (4 k-points, cell with vacuum): from 19 s (80 atoms, 6 steps) to 6.6 min (240 atoms, 7 steps) on 16 vCPUs, summing to 22 min.", "r²SCAN single point, 15 runs: from 16 s (80 atoms, 18 k-points) to 3.5 min (160 atoms, 6 k-points, cell with vacuum) on 16 vCPUs, summing to 20 min.", "r²SCAN single point with band energies, 5 runs: from 7 s (80 atoms, 8 k-points, bands at 1 k-point) to 11 min (240 atoms, 6 k-points, bands at 12 k-points, cell with vacuum) on 16 vCPUs, summing to 26 min.", "HSE06 single point (80 atoms, 8 k-points): 20 s on 32 vCPUs (AMD EPYC).", "HSE06 single point, 4 runs (4 k-points, cell with vacuum): from 1.8 min (80 atoms) to 7.5 min (160 atoms) on 16 vCPUs, summing to 16 min.", "Together these used 30 vCPU-hours.", "These runs were for 4 cuts of its faces together."]}}